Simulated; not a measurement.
{"material": "amorphous Mg₀.₆Ga₀.₄O₁.₂ on monolayer WSe₂", "family": "amorphous insulators on monolayer channels", "design": {"channel": "WSe2", "host": "Mg", "guest": "Ga", "share": 0.4, "nitrogen": 0}, "what": "one periodic stack of amorphous Mg₀.₆Ga₀.₄O₁.₂ and monolayer WSe₂, with two interfaces", "formula": "Ga28Mg42W12H8O88Se24", "method": "A stack is periodic, with one perfect trigonal prismatic sheet of 12 formula units between the two faces of a film of the insulator. The film was melted and quenched alone by the learned potential PET-MAD, with every mass set to 25 u, and four hydrogens on each face, which extra anions balance (two H₂O in an oxide). Restraints kept it within 21 Å, the anions apart, and each hydrogen on an anion near its face. That potential, with D3's dispersion, laid the sheet on the film and set the stack's height. Then r²SCAN+rVV10 relaxed its atoms for up to about eight steps at Γ, and r²SCAN at one other k-point lined up the sheet and the film's middle by the potentials at their atoms. The insulator's edges are medians over 6 cells of the glass alone, which PET-MAD quenched and r²SCAN relaxed. They are from PBE0 with 1/ε∞ of exact exchange, in one snapshot of PET-MAD's zero-point and 300 K vibrations. The sheet is cut from the 2H crystal, as r²SCAN+rVV10 relaxes that. Its edges are the free sheet's in HSE06, each moved as spin–orbit coupling moves r²SCAN's. The code is our DFT code, but for the crystal, the spin–orbit shifts and the glass's ε∞, which are VASP's.", "check_against_measurements": {"summary": "This method failed its check, against 20 barriers for holes by photoemission on MoS₂ and WS₂ of one or more layers. A change of insulator was 1.31 eV off (root mean square), where 0.5 was allowed and predicting no change gives 1.28. The values were 1.0 eV off, and the worst, one each of TiO₂ and ZnO, 2.5 eV. Three changes of channel on silica were 0.95 eV off, against 0.57. Six conduction edges by internal photoemission were from 0.4 eV too low to 1.4 eV too high. These figures are from before hydrogen was tethered to the anions in the melt. The channel's gap, which the barrier for electrons subtracts, is unchecked, as are the density, the permittivity and the bonds.", "properties": {}}, "caveats": ["The barriers rest on the dipoles of the film's faces, which the potential and the assumed amount of hydrogen set, and the standard errors leave that out. The potential feels no long-range field, and nothing keeps a film unpolarised. So a stack's barriers are for the film's middle, between faces whose own can differ by 2 eV. An insulator that is grown on a sheet may meet it quite differently, and its screening of the sheet's gap isn't included.", "A stack has a gap if r²SCAN gives it over 0.3 eV at its one k-point. The others are averaged in, and the mean is unsound if they are the majority.", "By our own rule, a cell is partly crystallised if its cations' strongest Bragg peak is over half a perfect crystal's. Glassy ones have 0.15 to 0.4 of it, and some lie between.", "The hybrid's gaps of these glasses can miss those of real films by about 2 eV either way. Silica's is 9.9 eV against a measured 8.9 (Afanas'ev and Stesmans, 2000).", "The quick quench leaves defects in some films, such as molecules of water, or silicon with under four anions."], "this_stack": {"electron_barrier_ev": 1.277, "hole_barrier_ev": 2.276, "r2scan_gap_at_one_k_point_ev": 2.246}, "mean_of_all_stacks": {"electron_barrier_ev": 1.12, "hole_barrier_ev": 2.432, "percent_with_a_gap": 100.0}, "partly_crystallised": false, "strongest_bragg_peak_of_the_cations": 0.165, "closest_pair_across_without_hydrogen": {"atoms": "Se–O", "angstrom": 2.82}, "hydrogens_on_no_anion": 0, "oxygens_with_two_or_more_hydrogens": 0, "quench_ps": 15.0, "structure_from_learned_potential": {"lattice_angstrom": [[11.424, 0.0, 0.0], [-5.712, 9.894, 0.0], [0.0, 0.0, 25.879]], "sites_fractional": [["W", 0.1561, 0.651, 0.0649], ["Se", 0.8224, 0.3178, 0.001], ["Se", 0.8229, 0.3198, 0.1279], ["W", 0.3219, 0.9838, 0.065], ["Se", 0.9899, 0.6516, 0.0003], ["Se", 0.99, 0.6517, 0.1294], ["W", 0.1567, 0.1511, 0.0643], ["Se", 0.8229, 0.8165, 0.001], ["Se", 0.8237, 0.8187, 0.1297], ["W", 0.3221, 0.4837, 0.0652], ["Se", 0.9892, 0.1506, 0.0002], ["Se", 0.9907, 0.1506, 0.1281], ["W", 0.4863, 0.8153, 0.0651], ["Se", 0.1564, 0.4844, 0.0004], ["Se", 0.1557, 0.4844, 0.1293], ["W", 0.4885, 0.3177, 0.065], ["Se", 0.1557, 0.9836, 0.0004], ["Se", 0.1558, 0.9847, 0.129], ["W", 0.6566, 0.6513, 0.0657], ["Se", 0.3234, 0.3185, 0.0001], ["Se", 0.3215, 0.3166, 0.1292], ["W", 0.824, 0.9836, 0.0647], ["Se", 0.4897, 0.6499, 0.0017], ["Se", 0.4884, 0.6503, 0.1295], ["W", 0.6543, 0.1512, 0.0651], ["Se", 0.3221, 0.8172, 0.0004], ["Se", 0.3214, 0.8174, 0.1296], ["W", 0.823, 0.4867, 0.0647], ["Se", 0.4888, 0.1511, 0.0007], ["Se", 0.4882, 0.1506, 0.1293], ["W", 0.9894, 0.8175, 0.0651], ["Se", 0.6555, 0.485, 0.0012], ["Se", 0.6554, 0.4842, 0.1292], ["W", 0.9907, 0.3179, 0.0648], ["Se", 0.6552, 0.9834, 0.0019], ["Se", 0.6539, 0.9819, 0.1277], ["O", 0.0536, 0.3236, 0.6601], ["Mg", 0.1708, 0.7878, 0.4991], ["O", 0.8133, 0.4074, 0.709], ["O", 0.5499, 0.1873, 0.6797], ["O", 0.7183, 0.5392, 0.7672], ["O", 0.6059, 0.8759, 0.812], ["O", 0.1394, 0.1233, 0.4327], ["O", 0.1213, 0.021, 0.5548], ["O", 0.3134, 0.8718, 0.6792], ["Mg", 0.0027, 0.5992, 0.2853], ["O", 0.8845, 0.5203, 0.5553], ["O", 0.4372, 0.1242, 0.5742], ["O", 0.89, 0.9751, 0.492], ["Ga", 0.4797, 0.6928, 0.8062], ["O", 0.5633, 0.478, 0.5726], ["Mg", 0.9458, 0.9173, 0.6673], ["Mg", 0.0908, 0.3554, 0.3132], ["Mg", 0.4587, 0.4529, 0.3379], ["Ga", 0.2062, 0.9697, 0.8191], ["Mg", 0.3481, 0.9356, 0.4115], ["Ga", 0.3813, 0.1521, 0.7089], ["Mg", 0.9913, 0.1612, 0.4578], ["Mg", 0.5201, 0.125, 0.8323], ["Ga", 0.1912, 0.6451, 0.3827], ["Mg", 0.2308, 0.1051, 0.4931], ["Ga", 0.9085, 0.0997, 0.2656], ["Ga", 0.2402, 0.3951, 0.5259], ["Ga", 0.5607, 0.252, 0.3953], ["Mg", 0.2455, 0.4579, 0.774], ["O", 0.3445, 0.1143, 0.8502], ["O", 0.2925, 0.975, 0.477], ["Mg", 0.9749, 0.6979, 0.4093], ["O", 0.5314, 0.9414, 0.6048], ["O", 0.2596, 0.3345, 0.3376], ["Mg", 0.154, 0.482, 0.6141], ["Ga", 0.6156, 0.8931, 0.8829], ["O", 0.2065, 0.6966, 0.3135], ["O", 0.101, 0.6365, 0.4465], ["O", 0.5613, 0.0201, 0.4566], ["O", 0.7636, 0.7498, 0.8396], ["Ga", 0.3436, 0.8067, 0.6169], ["O", 0.0884, 0.2203, 0.2562], ["Mg", 0.8037, 0.4249, 0.6289], ["O", 0.8869, 0.1813, 0.3242], ["Mg", 0.2129, 0.2896, 0.6681], ["O", 0.8236, 0.9712, 0.6348], ["Ga", 0.1842, 0.87, 0.3053], ["O", 0.5702, 0.8657, 0.7037], ["O", 0.6448, 0.4717, 0.8794], ["O", 0.4369, 0.4877, 0.8222], ["O", 0.9902, 0.7731, 0.4862], ["Mg", 0.4636, 0.1445, 0.2939], ["Ga", 0.98, 0.4088, 0.6996], ["O", 0.4755, 0.7254, 0.2581], ["O", 0.3432, 0.4497, 0.7114], ["O", 0.0565, 0.4299, 0.7623], ["O", 0.8234, 0.9181, 0.2732], ["Mg", 0.4234, 0.8749, 0.7387], ["Mg", 0.2663, 0.3166, 0.4156], ["Mg", 0.0652, 0.4503, 0.4628], ["O", 0.1607, 0.8451, 0.3796], ["O", 0.8787, 0.7875, 0.7242], ["Mg", 0.4359, 0.5734, 0.586], ["O", 0.5404, 0.0539, 0.7671], ["O", 0.3704, 0.7545, 0.4086], ["Mg", 0.6965, 0.0066, 0.7586], ["O", 0.8868, 0.557, 0.3545], ["Ga", 0.9621, 0.895, 0.5298], ["O", 0.8257, 0.155, 0.2167], ["O", 0.7985, 0.5866, 0.65], ["O", 0.0151, 0.5283, 0.6432], ["O", 0.2095, 0.7992, 0.5746], ["O", 0.0429, 0.6769, 0.7402], ["Mg", 0.2331, 0.9939, 0.6042], ["Mg", 0.3445, 0.2778, 0.8236], ["O", 0.6942, 0.2851, 0.8091], ["O", 0.4311, 0.0922, 0.3679], ["O", 0.4532, 0.4837, 0.4155], ["O", 0.838, 0.7381, 0.5648], ["O", 0.0417, 0.97, 0.8228], ["Ga", 0.0514, 0.0957, 0.7713], ["Ga", 0.7461, 0.72, 0.7699], ["Ga", 0.6426, 0.8835, 0.6396], ["O", 0.9013, 0.8358, 0.3874], ["O", 0.0887, 0.4539, 0.3804], ["O", 0.5112, 0.6975, 0.8826], ["O", 0.126, 0.0193, 0.317], ["O", 0.0699, 0.8543, 0.6466], ["O", 0.0188, 0.772, 0.2742], ["O", 0.8893, 0.0766, 0.802], ["O", 0.7475, 0.2484, 0.5975], ["Ga", 0.7357, 0.1517, 0.4445], ["O", 0.3384, 0.2942, 0.5122], ["Mg", 0.9336, 0.8598, 0.3068], ["O", 0.523, 0.9915, 0.8872], ["O", 0.6283, 0.7666, 0.4279], ["O", 0.0433, 0.0976, 0.7022], ["Ga", 0.7017, 0.1124, 0.3277], ["O", 0.7239, 0.2386, 0.3842], ["Mg", 0.901, 0.3912, 0.3555], ["Mg", 0.0071, 0.2914, 0.8165], ["O", 0.1679, 0.2605, 0.801], ["Mg", 0.3961, 0.2909, 0.5865], ["O", 0.9286, 0.5515, 0.8412], ["Ga", 0.6945, 0.6254, 0.6077], ["Mg", 0.443, 0.6496, 0.6942], ["O", 0.2047, 0.8077, 0.8327], ["O", 0.9757, 0.4203, 0.2821], ["Ga", 0.8631, 0.5993, 0.7175], ["Mg", 0.0151, 0.6797, 0.6061], ["O", 0.0939, 0.4366, 0.5429], ["Ga", 0.1471, 0.836, 0.7058], ["O", 0.79, 0.9668, 0.9042], ["Ga", 0.5725, 0.126, 0.6146], ["O", 0.145, 0.4734, 0.8486], ["Mg", 0.813, 0.3184, 0.2419], ["O", 0.5872, 0.9253, 0.3309], ["O", 0.5911, 0.698, 0.6303], ["O", 0.3712, 0.2372, 0.2589], ["Ga", 0.6758, 0.2295, 0.7367], ["O", 0.5514, 0.271, 0.4643], ["O", 0.7996, 0.0459, 0.4133], ["Ga", 0.8719, 0.9396, 0.8499], ["Mg", 0.1056, 0.9791, 0.3907], ["O", 0.3457, 0.9554, 0.2729], ["O", 0.2993, 0.1716, 0.6509], ["Mg", 0.6418, 0.7916, 0.2971], ["O", 0.3875, 0.5719, 0.5152], ["O", 0.2322, 0.9945, 0.7465], ["Mg", 0.4333, 0.6346, 0.4468], ["Mg", 0.4003, 0.8254, 0.291], ["Mg", 0.4764, 0.0982, 0.5013], ["Ga", 0.8368, 0.614, 0.5125], ["O", 0.8841, 0.2722, 0.4788], ["Mg", 0.9081, 0.1437, 0.6692], ["O", 0.6397, 0.627, 0.3254], ["O", 0.3349, 0.6465, 0.63], ["Ga", 0.2079, 0.1907, 0.2921], ["Ga", 0.7442, 0.4569, 0.8268], ["Mg", 0.8954, 0.3482, 0.5474], ["Ga", 0.8096, 0.8942, 0.4308], ["O", 0.442, 0.2749, 0.7606], ["Mg", 0.5266, 0.4249, 0.488], ["O", 0.5655, 0.3624, 0.3432], ["Ga", 0.5892, 0.5903, 0.8686], ["Mg", 0.1063, 0.6058, 0.8015], ["O", 0.1534, 0.3449, 0.4621], ["Mg", 0.7258, 0.5127, 0.3127], ["Mg", 0.5705, 0.8929, 0.4061], ["O", 0.7976, 0.4907, 0.2459], ["O", 0.279, 0.3862, 0.5985], ["O", 0.7149, 0.5652, 0.4626], ["O", 0.5737, 0.6622, 0.7506], ["O", 0.335, 0.6741, 0.7682], ["Mg", 0.5025, 0.4625, 0.7488], ["O", 0.7978, 0.1719, 0.7181], ["Mg", 0.6542, 0.6194, 0.4023], ["O", 0.6489, 0.1915, 0.2788], ["H", 0.4477, 0.6733, 0.227], ["H", 0.7835, 0.5325, 0.2162], ["H", 0.359, 0.2311, 0.2219], ["H", 0.7351, 0.0836, 0.2096], ["H", 0.9434, 0.6008, 0.8729], ["H", 0.2748, 0.8282, 0.8579], ["H", 0.5054, 0.0097, 0.9219], ["H", 0.1862, 0.4899, 0.8821]]}, "structure_after_r2scan": {"lattice_angstrom": [[11.424, 0.0, 0.0], [-5.712, 9.894, 0.0], [0.0, 0.0, 25.879]], "sites_fractional": [["W", 0.1234, 0.6061, 0.064], ["Se", 0.7896, 0.2725, 0.9994], ["Se", 0.7901, 0.2774, 0.127], ["W", 0.2891, 0.9385, 0.0647], ["Se", 0.9574, 0.6075, 0.9989], ["Se", 0.9567, 0.607, 0.128], ["W", 0.1239, 0.1057, 0.0641], ["Se", 0.7892, 0.7728, 0.9995], ["Se", 0.7907, 0.773, 0.1292], ["W", 0.2889, 0.4386, 0.065], ["Se", 0.9577, 0.1062, 0.9998], ["Se", 0.9588, 0.1061, 0.1285], ["W", 0.455, 0.7717, 0.0651], ["Se", 0.1235, 0.439, 0.9998], ["Se", 0.1221, 0.4392, 0.1294], ["W", 0.4566, 0.2733, 0.0645], ["Se", 0.1237, 0.9394, 0.9994], ["Se", 0.1226, 0.9388, 0.1292], ["W", 0.6233, 0.6063, 0.0646], ["Se", 0.2902, 0.2735, 0.9998], ["Se", 0.2892, 0.2718, 0.1291], ["W", 0.7914, 0.9397, 0.0645], ["Se", 0.455, 0.6048, 0.0007], ["Se", 0.4561, 0.6052, 0.1293], ["W", 0.6225, 0.1064, 0.0646], ["Se", 0.2903, 0.7728, 0.9997], ["Se", 0.2885, 0.772, 0.1296], ["W", 0.7893, 0.4416, 0.063], ["Se", 0.4555, 0.1062, 0.0004], ["Se", 0.4559, 0.1058, 0.1293], ["W", 0.9565, 0.7734, 0.0639], ["Se", 0.6213, 0.4397, 0.9994], ["Se", 0.6235, 0.44, 0.1288], ["W", 0.9571, 0.2726, 0.0643], ["Se", 0.6226, 0.9378, 0.0013], ["Se", 0.6234, 0.9393, 0.1289], ["O", 0.0618, 0.3376, 0.6614], ["Mg", 0.1768, 0.7949, 0.4995], ["O", 0.8199, 0.4216, 0.7096], ["O", 0.5571, 0.2006, 0.6804], ["O", 0.7261, 0.5544, 0.7681], ["O", 0.6117, 0.8891, 0.8127], ["O", 0.147, 0.132, 0.4315], ["O", 0.1277, 0.0309, 0.554], ["O", 0.32, 0.8846, 0.6797], ["Mg", 0.0119, 0.6038, 0.2853], ["O", 0.8898, 0.5299, 0.556], ["O", 0.443, 0.134, 0.5748], ["O", 0.8964, 0.9821, 0.4905], ["Ga", 0.4867, 0.706, 0.807], ["O", 0.5715, 0.4893, 0.5747], ["Mg", 0.9536, 0.9315, 0.6678], ["Mg", 0.0932, 0.3538, 0.3125], ["Mg", 0.4655, 0.455, 0.3374], ["Ga", 0.2139, 0.9847, 0.8201], ["Mg", 0.3527, 0.9404, 0.4116], ["Ga", 0.3888, 0.165, 0.7096], ["Mg", 0.9979, 0.169, 0.4585], ["Mg", 0.5283, 0.1405, 0.8329], ["Ga", 0.1987, 0.6493, 0.3826], ["Mg", 0.2389, 0.1147, 0.4923], ["Ga", 0.9155, 0.0995, 0.2618], ["Ga", 0.2476, 0.4033, 0.5266], ["Ga", 0.5692, 0.2552, 0.3947], ["Mg", 0.2514, 0.4725, 0.7742], ["O", 0.3525, 0.1303, 0.8509], ["O", 0.2984, 0.9816, 0.477], ["Mg", 0.9843, 0.7077, 0.4088], ["O", 0.5373, 0.9535, 0.6053], ["O", 0.265, 0.3379, 0.3349], ["Mg", 0.1612, 0.4945, 0.6144], ["Ga", 0.6233, 0.9076, 0.8835], ["O", 0.2134, 0.7016, 0.3137], ["O", 0.1082, 0.6438, 0.4459], ["O", 0.5681, 0.0258, 0.4576], ["O", 0.7714, 0.7649, 0.84], ["Ga", 0.35, 0.8191, 0.6175], ["O", 0.0951, 0.2222, 0.2516], ["Mg", 0.8098, 0.438, 0.6294], ["O", 0.8988, 0.1782, 0.3222], ["Mg", 0.2211, 0.3037, 0.669], ["O", 0.8303, 0.9851, 0.6358], ["Ga", 0.1916, 0.8752, 0.3042], ["O", 0.5763, 0.8796, 0.7041], ["O", 0.6572, 0.4915, 0.8815], ["O", 0.4475, 0.5047, 0.8233], ["O", 0.9959, 0.78, 0.486], ["Mg", 0.4735, 0.1462, 0.2936], ["Ga", 0.9867, 0.4229, 0.7001], ["O", 0.4823, 0.7313, 0.2571], ["O", 0.3514, 0.4651, 0.7122], ["O", 0.063, 0.4448, 0.7629], ["O", 0.8295, 0.9177, 0.2694], ["Mg", 0.4303, 0.8895, 0.7395], ["Mg", 0.2681, 0.3252, 0.4133], ["Mg", 0.0729, 0.4583, 0.4639], ["O", 0.1676, 0.8539, 0.3785], ["O", 0.8875, 0.8035, 0.725], ["Mg", 0.4434, 0.5855, 0.5864], ["O", 0.5483, 0.0688, 0.7678], ["O", 0.3776, 0.7598, 0.4082], ["Mg", 0.7027, 0.0203, 0.7591], ["O", 0.8959, 0.5661, 0.3542], ["Ga", 0.9691, 0.9036, 0.5289], ["O", 0.8234, 0.1503, 0.2148], ["O", 0.8093, 0.6032, 0.6506], ["O", 0.0225, 0.5416, 0.6436], ["O", 0.2152, 0.8098, 0.5751], ["O", 0.0508, 0.6912, 0.7407], ["Mg", 0.2398, 0.0067, 0.6044], ["Mg", 0.3513, 0.2929, 0.8235], ["O", 0.7026, 0.3011, 0.8102], ["O", 0.4417, 0.0945, 0.3674], ["O", 0.4577, 0.4879, 0.4146], ["O", 0.8424, 0.7485, 0.5639], ["O", 0.0499, 0.9854, 0.824], ["Ga", 0.0585, 0.1094, 0.7718], ["Ga", 0.7537, 0.7348, 0.7702], ["Ga", 0.6491, 0.8965, 0.6398], ["O", 0.909, 0.8437, 0.3857], ["O", 0.0971, 0.4577, 0.3806], ["O", 0.5215, 0.7133, 0.8851], ["O", 0.1328, 0.0243, 0.3145], ["O", 0.0772, 0.868, 0.647], ["O", 0.0272, 0.7754, 0.2721], ["O", 0.8953, 0.089, 0.8022], ["O", 0.7542, 0.2599, 0.5989], ["Ga", 0.742, 0.1575, 0.4453], ["O", 0.346, 0.3025, 0.5137], ["Mg", 0.9411, 0.8632, 0.3045], ["O", 0.533, 0.0078, 0.8874], ["O", 0.6358, 0.7721, 0.4277], ["O", 0.0508, 0.111, 0.7027], ["Ga", 0.7155, 0.1149, 0.3291], ["O", 0.7345, 0.2445, 0.384], ["Mg", 0.9098, 0.4018, 0.3575], ["Mg", 0.0126, 0.305, 0.8167], ["O", 0.1747, 0.2753, 0.8009], ["Mg", 0.4039, 0.3028, 0.5874], ["O", 0.9373, 0.5695, 0.8416], ["Ga", 0.7026, 0.639, 0.6085], ["Mg", 0.4508, 0.6645, 0.6947], ["O", 0.2096, 0.8217, 0.8346], ["O", 0.98, 0.4224, 0.2833], ["Ga", 0.8711, 0.6133, 0.7185], ["Mg", 0.0212, 0.6922, 0.6068], ["O", 0.1002, 0.4454, 0.5435], ["Ga", 0.1541, 0.8504, 0.7064], ["O", 0.798, 0.9816, 0.9048], ["Ga", 0.5787, 0.1379, 0.6156], ["O", 0.152, 0.4863, 0.8491], ["Mg", 0.8188, 0.3193, 0.243], ["O", 0.5964, 0.928, 0.3307], ["O", 0.5987, 0.7116, 0.6308], ["O", 0.3817, 0.2409, 0.2583], ["Ga", 0.6838, 0.2445, 0.7375], ["O", 0.5561, 0.2746, 0.4635], ["O", 0.8027, 0.0517, 0.412], ["Ga", 0.8793, 0.9541, 0.8502], ["Mg", 0.112, 0.9884, 0.3884], ["O", 0.3531, 0.9589, 0.2716], ["O", 0.3065, 0.1845, 0.6516], ["Mg", 0.6489, 0.795, 0.2956], ["O", 0.3938, 0.5802, 0.5153], ["O", 0.2409, 0.0081, 0.7476], ["Mg", 0.4412, 0.6407, 0.4467], ["Mg", 0.4086, 0.8305, 0.2919], ["Mg", 0.4819, 0.1032, 0.502], ["Ga", 0.8413, 0.6226, 0.5127], ["O", 0.8908, 0.2783, 0.4795], ["Mg", 0.9155, 0.158, 0.6701], ["O", 0.6454, 0.6302, 0.3247], ["O", 0.3422, 0.6593, 0.6304], ["Ga", 0.2151, 0.1949, 0.2886], ["Ga", 0.7526, 0.4727, 0.8281], ["Mg", 0.9016, 0.3577, 0.5481], ["Ga", 0.817, 0.9017, 0.429], ["O", 0.4488, 0.2899, 0.7606], ["Mg", 0.5317, 0.4283, 0.4871], ["O", 0.5737, 0.3663, 0.343], ["Ga", 0.5995, 0.6076, 0.8694], ["Mg", 0.1148, 0.6206, 0.8019], ["O", 0.1603, 0.3517, 0.4631], ["Mg", 0.7333, 0.5175, 0.3125], ["Mg", 0.5774, 0.899, 0.4063], ["O", 0.8017, 0.4899, 0.2456], ["O", 0.2866, 0.3986, 0.5994], ["O", 0.7191, 0.5695, 0.4626], ["O", 0.5815, 0.6773, 0.7511], ["O", 0.3412, 0.6884, 0.7699], ["Mg", 0.511, 0.4779, 0.7491], ["O", 0.8064, 0.187, 0.7195], ["Mg", 0.6601, 0.6245, 0.402], ["O", 0.6579, 0.189, 0.2794], ["H", 0.4426, 0.6644, 0.2305], ["H", 0.7926, 0.5369, 0.2165], ["H", 0.3723, 0.2312, 0.2213], ["H", 0.7276, 0.0865, 0.2175], ["H", 0.9542, 0.6379, 0.867], ["H", 0.2789, 0.8408, 0.86], ["H", 0.5128, 0.0249, 0.9219], ["H", 0.1966, 0.5032, 0.882]]}, "definitions": "The barrier for holes is the channel's valence edge less the insulator's, and that for electrons is the insulator's conduction edge less the channel's. By our own rule, the glass's valence edge passes over one filled level for every 20 anions, which in oxides usually puts it 0.2 to 0.7 eV under the highest, and with nitrogen can put it further. Its conduction edge passes over up to as many empty levels that are spread over fewer than ten atoms.", "run_times": ["r²SCAN and HSE06 on the channel in our DFT code, 2 runs (3 to 12 atoms): 24 to 45 s each on 16 vCPUs (AMD EPYC, Intel Xeon).", "melt, quench and vibrations of the glass with PET-MAD, 6 runs (132 atoms): 2,598 to 3,046 s each on 4 vCPUs (AMD EPYC).", "r²SCAN relaxation of the glass in our DFT code, 6 runs (132 atoms): 172 to 951 s each on 16 vCPUs (AMD EPYC, Intel Xeon).", "levels of the glass in our DFT code, once with HSE06 and twice with dielectric-dependent PBE0, 6 runs (132 atoms): 370 to 1,791 s each on 16 vCPUs (AMD EPYC, Intel Xeon).", "melt and quench of the film with PET-MAD, 16 runs (166 atoms): 1,949 to 3,165 s each on 4 vCPUs (AMD EPYC).", "relaxation of the sheet on the film with PET-MAD and D3, 16 runs (202 atoms): 520 to 749 s each on 4 vCPUs (AMD EPYC).", "r²SCAN+rVV10 relaxation of the stack in our DFT code, 16 runs (202 atoms): 81 to 193 s each on 16 vCPUs (AMD EPYC, Intel Xeon)."]}